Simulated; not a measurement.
{"formula": "V6O7F5", "space_group": "Pm", "property": "orbital make-up of the electronic states", "method": {"name": "r²SCAN+U (U = 1 eV on V), with Löwdin's projections of the states", "program": "our DFT code", "known_error": "In our tests on eleven compounds of Cr to Ni, VASP's U, which acts on other orbitals than our DFT code's, gave the d states 1 to 9 points more of the valence edge, in one made the lowest empty state another band's, and moved the d states' centre up by up to 0.4 eV and the anion's p down by up to 0.6 in the five where those were compared, while another choice of orbitals often changes a share by 10 to 60% of itself."}, "notes": ["Our DFT code projects the states on free atoms' orbitals, made orthogonal by Löwdin's method, and our own script averages over energy, so counts and shares are approximate.", "A shell's centre is the mean energy of the middle 80% of its filled states, over all its element's atoms, and its marks are the means around their 10% and 90% points. Its count includes its share of the bonds, so a formally empty shell has one too.", "What a shell has below the lowest energy that is counted, as in the 2s bands of N, O and F, is left out, so its count can be short.", "Energies are from the Fermi level, and states are counted down to −12 eV. A shell may have gaps between its marks, so its centre is a mean and needn't be a level. Weight in a distant band can pull a mark far out, and the centre too.", "The U lowers the filled states of the shell that it acts on and raises the empty ones, so these figures depend on its size.", "Densities of states are of both spins, and are converged to about 5%, except beside narrow peaks and in dips. Those at the Fermi level are averaged over about 0.1 eV, so beside a steep edge they take in its tail.", "The rest of the states lies in shells that aren't named, such as most elements' outer s, or in no orbital, as between the atoms. Most metals' empty p shells aren't projected on, so their neighbours' counts and shares take in part of that weight.", "The remaining notes are on the crystal's structure and ground state.", "r²SCAN+U can choose the wrong magnetic order, or give one to a crystal that really has none."], "caution": "The crystal's structure or ground state is in some doubt; see the notes after the results.", "values": {"filled_shells": {"V 3d": {"electrons_per_atom": 3.0, "centre_eV": -2.8, "lower_mark_eV": -6.9, "upper_mark_eV": -0.4}, "O 2p": {"electrons_per_atom": 4.9, "centre_eV": -4.39, "lower_mark_eV": -6.3, "upper_mark_eV": -2.8}, "F 2p": {"electrons_per_atom": 5.6, "centre_eV": -6.72, "lower_mark_eV": -7.8, "upper_mark_eV": -4.8}}, "states_at_the_fermi_level_per_eV_per_atom": 0.27, "mean_states_per_eV_per_atom_in_ranges_from_the_fermi_level": {"−1.5 to 0 eV": 0.41, "−0.3 to 0 eV": 0.28, "0 to 0.3 eV": 0.19, "0 to 1.5 eV": 0.17}, "shares_at_the_fermi_level_percent": {"V 3d": 73, "O 2p": 22, "F 2p": 3, "the rest": 2}, "states_at_the_fermi_level_per_eV_per_atom_of_its_element": {"V 3d": 0.6, "O 2p": 0.15, "F 2p": 0.026}}, "structure": {"cell": {"a": 4.601, "b": 9.134, "c": 4.605, "beta": 92.67}, "sites": [["V", "1a", 0, 0, 0], ["V", "1b", 0.4518, 0.5, 0.4853], ["V", "2c", 0.4268, 0.1767, 0.5083], ["V", "2c", 0.9608, 0.3263, 0.9787], ["O", "1a", 0.2664, 0, 0.3102], ["O", "2c", 0.1481, 0.1676, 0.7983], ["O", "2c", 0.2446, 0.3407, 0.2871], ["O", "2c", 0.6497, 0.3388, 0.6871], ["F", "1a", 0.6494, 0, 0.715], ["F", "1b", 0.1497, 0.5, 0.7879], ["F", "1b", 0.7536, 0.5, 0.1755], ["F", "2c", 0.755, 0.1648, 0.1962]], "relaxed_in": "r²SCAN+U (U = 1 eV on V)", "starting_structure": "a calculated one from the Materials Project"}, "ground_state": {"method": "r²SCAN+U", "program": "our DFT code", "energy_above_hull_meV_per_atom": 26, "magnetic_order": "ferromagnetic"}, "notes_on_the_results": {"notes": ["Within 1.5 eV of the Fermi level the density of states, per eV and atom and averaged over about 0.1 eV, is highest (0.68) at −0.85 eV. It stays above half of that from −1.08 to −0.33 eV. Unaveraged, it is under 0.002, as in a gap or a very light band, from about +0.28 to +0.68 eV.", "The remaining notes are on the crystal's structure and ground state.", "The electrons with a U may settle in several states, and this is the lowest that a search found in this cell.", "The crystal comes out as a metal with its U, which suits insulators: a U favours moments, and an order of charges or orbitals that would open a gap can be missed."]}, "run_times": {"this_property": ["Our DFT code, r²SCAN+U single point with density of states (18 atoms, 256 k-points, 1,568-point k-mesh for the density of states, spin-polarised): 8.6 min on 16 vCPUs (Intel Xeon)."]}}